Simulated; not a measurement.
{"formula": "Li6NpO6", "space_group": "R-3m", "property": "refractive index and optical absorption", "method": {"name": "r²SCAN by independent particles, moved to HSE06's gap, without excitons, local fields, phonons or spin–orbit coupling", "program": "dft", "known_error": "We have no test on magnets, and in our tests on 54 other crystals with direct gaps over 1.2 eV, it missed the refractive index measured below the gap by 3% on average."}, "notes": ["In a magnet one shift for all transitions is crude, and those within an ion's own shell, which colour many such crystals, are missing. With Np, spin–orbit coupling could lower the edge by anything from almost nothing to about 1.2 eV, and no value from this spectrum is corrected for that. If p, d or f levels of Np form a band edge, spin–orbit coupling mixes them, which can brighten a weak or forbidden transition, though not one that parity forbids, and can shrink the spread between polarisations. r²SCAN misplaces the f levels of Np, so the transitions from or to them are unreliable.", "Spin–orbit coupling, which is left out, splits a partly filled f shell, and may change the gap and this spectrum markedly.", "The onsets share the error of HSE06's gap. We have no test on such magnets, and in our tests on four magnetic dioxides of actinides HSE06 missed the measured gap by 0.3 eV on average.", "The remaining notes are on the crystal's structure and ground state.", "A partly filled 5f shell has several states in r²SCAN, and a calculation can end in one that is up to 0.1 eV per atom above the lowest, with another gap and another ranking of the magnetic orders.", "The ground state's moments on neptunium are the spins alone, without the orbital moments that spin–orbit coupling brings. The real moments on neptunium, and their order, may be quite different, or they may vanish.", "r²SCAN puts the filled 5f levels of neptunium too high and the empty ones too low, so the real gap may be much wider than r²SCAN's, as it was by 1.5 to 2 eV in our tests of three dioxides.", "With spin–orbit coupling a gap in r²SCAN is usually too narrow, so it needn't be nearer the real one than the gap without.", "r²SCAN can choose the wrong magnetic order, or give one to a crystal that really has none."], "caution": "Some of these results are doubtful; see the notes after them.", "structure": {"cell": {"a": 8.316, "c": 7.352}, "sites": [["Li", "18f", 0.354, 0, 0], ["Np", "3a", 0, 0, 0], ["O", "18h", 0.1232, 0.8768, 0.1464]], "relaxed_in": "r²SCAN", "starting_structure": "a calculated one, made by putting other elements into a structure from the Materials Project or the Crystallography Open Database and relaxing it with the learned potential PET-OMat"}, "values": {"refractive_index_at_long_wavelengths": 1.78, "electronic_permittivity": 3.16, "refractive_index_at_589_nm": 1.81, "refractive_index_at_589_nm_by_polarisation": {"across c": 1.83, "along c": 1.76}, "birefringence_at_long_wavelengths": 0.071, "birefringence_at_589_nm": 0.076, "abbe_number": 33, "onset_of_direct_absorption_at_1_per_μm_eV": 5.07, "onset_above_band_gap_eV": 0.75, "onset_of_direct_absorption_at_10_per_μm_eV": 5.43, "direct_absorption_at_589_nm_per_μm": 0, "efficiency_of_an_ideal_solar_cell_0.5_μm_thick_by_direct_absorption_percent": 0.0}, "ground_state": {"method": "r²SCAN", "program": "dft", "energy_above_hull_meV_per_atom": 0, "magnetic_order": "antiferromagnetic", "kind_of_order_is_decided_in_this_method": false}, "notes_on_the_results": {"notes": ["Every transition is moved up by 2.02 eV, which makes the least direct gap 4.32 eV, as in HSE06. That is also its band gap.", "The transition across r²SCAN's least direct gap is forbidden or nearly so: its Kane energy 2|p|²/m is under 0.01 eV. The first transition at that point whose mean Kane energy is 1 eV or more lies 3.04 eV higher.", "Direct absorption that is under 1 per μm, but can still matter in a thick piece, begins at the least direct gap of 4.32 eV.", "Some polarisation reaches 1 per μm at 4.87 eV, but from 4.89 to 5.05 eV none does, and only at 5.08 eV do they all. By axis, it is first reached at 5.06 eV across c and 4.87 eV along c. In between, the strongest absorption falls back to 0.09 per μm, at 5.01 eV.", "Up to 11 eV, the mean ε₂, smoothed by 0.1 eV, has peaks of 3.3 at 6.0 eV, 3.7 at 7.5 eV and 4.4 at 8.3 eV.", "A weaker band lies below the main absorption, and the onset at 1 per μm may be either's.", "The remaining notes are on the crystal's structure and ground state.", "The magnetic order is undecided, since the lowest states are too close to rank with confidence.", "The gap depends on the order: in r²SCAN and on the same k-points, another state, with a net moment of 1.0 μB per formula unit, has a gap that is 0.06 eV narrower."]}, "run_times": {"this_property": ["HSE06 single point with band energies, 3 runs (26 atoms, 3×3×3 k-mesh, spin-polarised): from 96 s (bands at 1 k-point) to 2.2 min (bands at 4 k-points) on 16 vCPUs, summing to 5.7 min.", "PBEsol+U single point, 2 runs (26 atoms, 9 k-points, spin-polarised): 7 to 8 s each on 4 vCPUs (Intel Xeon).", "PBEsol+U search for the lowest filling of the orbitals (26 atoms, 9 k-points, spin-polarised, light settings): 7 s on 4 vCPUs (Intel Xeon).", "r²SCAN single point with independent-particle optics, 2 runs (26 atoms, 175 k-points, spin-polarised): 23 s (1 k-point for the optics, 60 empty bands) and 9.8 min (92 empty bands, k·p interpolation between the k-points) on 16 vCPUs (Intel Xeon).", "Together these used 4.3 vCPU-hours."]}}